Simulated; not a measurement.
{"formula": "Ca2GaTaO6", "space_group": "P2_1/c", "property": "refractive index and optical absorption", "method": {"name": "r²SCAN by independent particles, moved to HSE06's gap, without excitons, local fields, phonons or spin–orbit coupling", "program": "dft", "known_error": "In our tests on 54 crystals with direct gaps over 1.2 eV, it missed the refractive index measured below the gap by 3% on average, while Abbe numbers were about a quarter too high, and absorption near the edge was often only half the measured."}, "notes": ["The onsets share the error of HSE06's gap. In our tests on 35 oxides of early transition metals to which it gave over 4 eV, HSE06's gap was always wider than the measured one, mostly an edge of absorption, by 1.0 eV on average.", "Coordinates of k are in the reciprocal axes of the conventional cell.", "The remaining notes are on the crystal's structure and ground state.", "In a wide-gap oxide of Ti, V, Nb, Ta, Mo or W, the gap in r²SCAN is typically 0 to 15% below the measured edge of absorption, by our tests."], "caution": "Some of these results are doubtful; see the notes after them.", "structure": {"cell": {"a": 5.404, "b": 5.514, "c": 9.388, "beta": 124.96}, "sites": [["Ca", "4e", 0.2383, 0.045, 0.7486], ["Ga", "2a", 0, 0, 0], ["Ta", "2d", 0.5, 0, 0.5], ["O", "4e", 0.1639, 0.2073, 0.4573], ["O", "4e", 0.2494, 0.7086, 0.4555], ["O", "4e", 0.3332, 0.023, 0.2498]], "relaxed_in": "r²SCAN", "starting_structure": "a guess, made by putting other elements into a known structure and scaling its cell"}, "values": {"refractive_index_at_long_wavelengths": 1.99, "electronic_permittivity": 3.96, "refractive_index_at_589_nm": 2.03, "refractive_index_at_589_nm_by_polarisation": {"at 10° from c": 2.02, "along b": 2.03, "nearly perpendicular to the bc plane": 2.03}, "birefringence_at_long_wavelengths": 0.013, "birefringence_at_589_nm": 0.013, "abbe_number": 40, "onset_of_direct_absorption_at_1_per_μm_eV": 6.24, "onset_above_band_gap_eV": 0.17, "onset_of_direct_absorption_at_10_per_μm_eV": 6.33, "direct_absorption_at_589_nm_per_μm": 0, "efficiency_of_an_ideal_solar_cell_0.5_μm_thick_by_direct_absorption_percent": 0.0}, "ground_state": {"method": "r²SCAN", "program": "dft", "energy_above_hull_meV_per_atom": 0, "magnetic_order": "none"}, "notes_on_the_results": {"notes": ["Every transition is moved up by 1.13 eV, which makes the least direct gap 6.19 eV, as in HSE06. The band gap in HSE06 is 6.07 eV, and without phonons nothing is absorbed between the two.", "The transition across r²SCAN's least direct gap, at the zone-boundary point k = (0.5, 0.5, −0.5), is forbidden or nearly so: its Kane energy 2|p|²/m is under 0.01 eV. The first transition at that point whose mean Kane energy is 1 eV or more lies 0.36 eV higher.", "The polarisations' onsets lie close together: their spread, from where one reaches 1 per μm to where all do, is 0.04 eV.", "Up to 13 eV, the mean ε₂, smoothed, has peaks of 8.3 at 6.7 eV, 4.9 at 9.5 eV and 4.4 at 11.8 eV.", "Spin–orbit coupling, which is left out, narrows the least direct gap by 0.08 eV, and may move the onsets by as much."]}, "run_times": {"this_property": ["HSE06 single point with band energies (20 atoms, 24 k-points, bands at 6 k-points): 25 s on 16 vCPUs (AMD EPYC).", "r²SCAN single point with independent-particle optics, 2 runs (20 atoms, 72 k-points): 19 s (1 k-point for the optics, 65 empty bands) and 6.7 min (84 empty bands) on 4 vCPUs (AMD EPYC).", "Together these used 35 vCPU-minutes."]}}